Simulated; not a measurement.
{"formula": "EuNi5", "space_group": "P6/mmm", "property": "relaxed structure and formation energy", "method": {"name": "r²SCAN", "program": "dft", "known_error": "On magnetic metals in our tests, it missed measured formation enthalpies by 0.08 eV per atom and volumes by 2% on average. Its competing phases and elements may have used one too. Put on one zero, their energies agreed within 0.13 meV per atom in nine of ten, but about one magnetic run in fifty ended in another state."}, "notes": ["A learned potential took the relaxation's first steps, and DFT finished it. No distortion of lower symmetry was looked for, except any that an order of spins or orbitals brings, so the crystal may be unstable against one.", "The hull is built from a list of measured and predicted phases of these elements, in the same method. Most of those were relaxed by a learned potential and then loosely by DFT, which in a few left the potential's cell as it was.", "In our tests the cohesive energies of 22 transition metals missed by 0.4 eV per atom on average, and a compound carries its elements' errors in proportion.", "The states at the Fermi level are averaged over about 0.1 eV.", "A label such as Ni1 counts that element's sites, in the structure's order.", "Our list of phases has no other structure of this formula, so none was compared.", "r²SCAN puts Eu's filled 4f levels too high, which narrows the gap of a compound of divalent Eu or closes it, and its volume can be 5% too small. It also binds trivalent Eu too weakly, by about 0.6 eV for each Eu atom beyond its usual error, in our test against measurement.", "r²SCAN can give a metal moments that are too large, or that the real one lacks, and can choose the wrong order."], "values": {"formation_energy_eV_per_atom": -0.125, "energy_above_hull_meV_per_atom": 0, "cohesive_energy_eV_per_atom": 4.37, "band_gap_eV": 0.0, "states_at_fermi_level_per_eV_per_atom": 1.47, "unenhanced_sommerfeld_coefficient_mJ_per_K2_per_mol_of_atoms": 3.48, "density_g_per_cm3": 9.02, "volume_Å3_per_atom": 13.67, "magnetic_order": "ferrimagnetic", "kind_of_order_is_decided_in_this_method": true, "net_moment_μB_per_formula_unit": 4.34, "dimensions_of_bonding": 3, "is_polar": false, "nearest_neighbours_Å": {"Ni–Ni": 2.41, "Eu–Ni": 2.85}, "neighbours": {"Eu": "18 Ni (6 at 2.85 and 12 at 3.14 Å)", "Ni1": "9 Ni (6 at 2.41 and 3 at 2.85 Å) and 3 Eu at 2.85 Å", "Ni2": "8 Ni (4 at 2.41 and 4 at 2.46 Å) and 4 Eu at 3.14 Å [icosahedron]"}, "shortest_distances_of_other_pairs_Å": {"Eu–Eu": 3.9}, "lowest_mixture_of_other_formulas": [{"formula": "Eu5Ni19", "space_group": "R-3m", "share_of_atoms": 0.8, "formation_energy_eV_per_atom": -0.137, "structure_is_by_analogy": true}, {"formula": "Ni", "share_of_atoms": 0.2}], "energy_above_that_mixture_meV_per_atom": -16}, "measured": ["Measured at an unlisted temperature: a = 4.920 Å and c = 3.931 Å (Institute of Physics, Conference Series 37, 155, 1978; COD 1525166). The relaxed volume is 0.5% smaller.", "Measured: density 8.96 g/cm³ (CaCu5 type, X-ray density from lattice constants).", "Measured: volume 13.73 Å³/atom (diffraction).", "Measured: volume 13.71 Å³/atom (diffraction)."], "structure": {"cell": {"a": 4.928, "c": 3.899}, "sites": [["Eu", "1a", 0, 0, 0], ["Ni", "2c", "1/3", "2/3", 0], ["Ni", "3g", 0.5, 0, 0.5]], "relaxed_in": "r²SCAN", "before_relaxation": {"source": "a measured one from the Crystallography Open Database", "space_group": "P6/mmm", "cell": {"a": 4.92, "c": 3.931}, "sites": [["Eu", "1a", 0, 0, 0], ["Ni", "2c", "1/3", "2/3", 0], ["Ni", "3g", 0.5, 0, 0.5]]}}, "notes_on_the_results": {"notes": ["The formation energy is relative to distorted bcc Eu (antiferromagnetic in r²SCAN) and ferromagnetic fcc Ni.", "The relaxed crystal is itself among the listed phases, one from the Materials Project, and the Materials Project or the COD lists a sample in its space group."]}, "run_times": {"relaxation_and_ground_state": ["r²SCAN single point, 12 runs (6 atoms, spin-polarised): from 24 s (150 k-points) to 3.6 min (640 k-points, light settings) on 4 vCPUs (AMD EPYC), summing to 17 min.", "r²SCAN single point (6 atoms, 640 k-points, spin-polarised, light settings): 2.8 min on 16 vCPUs (AMD EPYC).", "r²SCAN relaxation (6 atoms, 640 k-points, spin-polarised, 5 steps): 39 s on 16 vCPUs (AMD EPYC).", "r²SCAN single point, 4 runs (spin-polarised): from 12 s (6 atoms, 640 k-points, light settings) to 32 s (12 atoms, 320 k-points, light settings) on 4 vCPUs (AMD EPYC), summing to 84 s.", "r²SCAN relaxation (6 atoms, 1,300 k-points, spin-polarised, 4 steps): 10 s on 16 vCPUs (AMD EPYC).", "r²SCAN single point with band energies (6 atoms, 1,300 k-points, bands at 213 k-points, spin-polarised): 11 s on 16 vCPUs (AMD EPYC).", "Together these used 2.2 vCPU-hours."]}}